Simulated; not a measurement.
{"formula": "K2U2PuSe6", "space_group": "C2/m", "property": "refractive index and optical absorption", "method": {"name": "r²SCAN+rVV10 by independent particles, moved to HSE06's gap, without excitons, local fields, phonons or spin–orbit coupling", "program": "dft", "known_error": "We have no test on magnets, and in our tests on 54 other crystals with direct gaps over 1.2 eV, it missed the refractive index measured below the gap by 3% on average."}, "notes": ["Spin–orbit coupling, which is left out, splits a partly filled f shell, and may change the gap and this spectrum markedly.", "The onsets share the error of HSE06's gap. We have no test on such magnets, and in our tests on four magnetic dioxides of actinides HSE06 missed the measured gap by 0.3 eV on average.", "The remaining notes are on the crystal's structure and ground state.", "A partly filled 5f shell has several states in r²SCAN, and a calculation can end in one that is up to 0.1 eV per atom above the lowest, with another gap and another ranking of the magnetic orders.", "The ground state's moments on uranium and plutonium are the spins alone, without the orbital moments that spin–orbit coupling brings. The real moments on uranium and plutonium, and their order, may be quite different, or they may vanish.", "r²SCAN puts the filled 5f levels of uranium and plutonium too high and the empty ones too low, so the real gap may be much wider than r²SCAN's.", "The ground state's band edges weren't searched for again with spin–orbit coupling, so its gap with that may be too wide. The ground state's two gaps alone don't show whether spin–orbit coupling has inverted the bands.", "r²SCAN+rVV10 can choose the wrong magnetic order, or give one to a crystal that really has none."], "caution": "Some of these results are doubtful; see the notes after them.", "values": {"refractive_index_at_long_wavelengths": 3.27, "electronic_permittivity": 10.7, "refractive_index_at_589_nm": 2.29, "refractive_index_at_589_nm_by_polarisation": {"at 3° from a": 2.08, "nearly perpendicular to the ab plane": 2.33, "along b": 2.48}, "birefringence_at_long_wavelengths": 2.052, "birefringence_at_589_nm": 0.399, "abbe_number": null, "onset_of_direct_absorption_at_1_per_μm_eV": 0.61, "onset_above_band_gap_eV": 0.08, "onset_of_direct_absorption_at_10_per_μm_eV": 0.64, "direct_absorption_at_589_nm_per_μm": 6.5, "efficiency_of_an_ideal_solar_cell_0.5_μm_thick_by_direct_absorption_percent": 15.2}, "structure": {"cell": {"a": 7.371, "b": 12.686, "c": 7.997, "beta": 107.7}, "sites": [["K", "4g", 0, 0.1658, 0], ["U", "4h", 0, 0.334, 0.5], ["Pu", "2c", 0, 0, 0.5], ["Se", "4i", 0.2693, 0, 0.2946], ["Se", "8j", 0.2339, 0.1699, 0.7058]], "relaxed_in": "r²SCAN+rVV10", "starting_structure": "a calculated one from the Alexandria database"}, "ground_state": {"method": "r²SCAN+rVV10", "program": "dft", "energy_above_hull_meV_per_atom": 16, "magnetic_order": "antiferromagnetic"}, "notes_on_the_results": {"notes": ["Every transition is moved up by 0.45 eV, which makes the least direct gap 0.61 eV, as in HSE06. The band gap in HSE06 is 0.53 eV, and without phonons nothing is absorbed between the two.", "The transition across r²SCAN+rVV10's least direct gap is weak: its Kane energy 2|p|²/m is 0.09 eV, as a mean over polarisations. No transition at that point up to 3.0 eV higher has a mean Kane energy of 1 eV. But absorption is strong just above that gap, so the transition across the least direct gap doesn't describe the edge.", "Some polarisation reaches 1 per μm at 0.61 eV, and at 1.76 eV all of them do, a spread of 1.16 eV. The first polarisation lies along b and the last perpendicular to the ab plane, 90° apart.", "Up to 8 eV, the mean ε₂, smoothed by 0.1 eV, has peaks of 15 at 0.7 eV, 2.3 at 1.7 eV and 6.4 at 4.3 eV.", "Light of 589 nm lies above the direct gap, so the index there is the real part of a complex one, which we haven't tested and which can change fast with the wavelength. The mean index rises by 0.2391 from 656 to 486 nm, for an Abbe number of 5.4, which doesn't count, since the crystal absorbs at or near those wavelengths.", "Sunlight (AM1.5G) offers 65.8 mA/cm² above the band gap of 0.53 eV, of which a film 500 nm thick on a mirror, with no reflection at its front, absorbs 61.8 by direct transitions. With only the radiative loss of a perfect absorber with that gap, a film's efficiency would be 15.2%. That is as uncertain as the absorption near the edge.", "The shift exceeds the gap that it corrects, so the strength of the absorption near the edge is uncertain. Where that absorption is strong, the index is uncertain too, even at long wavelengths. In a magnet one shift for all transitions is crude, and those within an ion's own shell, which colour many such crystals, are missing. Its magnetic order, with its orbitals, has less symmetry than the given structure, and so adds to any difference between polarisations. Domains, or warmth, would average that part out. With uranium and Pu, spin–orbit coupling could lower the edge by anything from almost nothing to about 1.2 eV, and no value from this spectrum is corrected for that. If p, d or f levels of uranium and Pu form a band edge, spin–orbit coupling mixes them, which can brighten a weak or forbidden transition, though not one that parity forbids, and can shrink the spread between polarisations. r²SCAN+rVV10 misplaces the f levels of uranium and Pu, so the transitions from or to them are unreliable."]}, "run_times": {"this_property": ["HSE06 single point with band energies, 3 runs (22 atoms, 12 k-points, spin-polarised): from 22 min (bands at 7 k-points) to 2.9 h (bands at 5 k-points) on 32 vCPUs (Intel Xeon), summing to 3.9 h.", "PBEsol+U single point, with its SCF unconverged (22 atoms, 4 k-points, spin-polarised): 3.5 min on 4 vCPUs (Intel Xeon).", "PBEsol+U single point, 2 runs (22 atoms, 4 k-points, spin-polarised): 1.9 to 21 min each on 4 vCPUs (Intel Xeon).", "PBEsol+U search for the lowest filling of the orbitals (22 atoms, 4 k-points, spin-polarised, light settings): 12 min on 16 vCPUs (Intel Xeon).", "HSE06 single point with band energies, with its SCF unconverged (22 atoms, 12 k-points, bands at 5 k-points, spin-polarised): 5.1 min on 32 vCPUs (Intel Xeon).", "r²SCAN+rVV10 single point with independent-particle optics, with its SCF unconverged, 4 runs (22 atoms, 54 k-points, spin-polarised): from 9.7 min (1 k-point for the optics, 101 empty bands) to 21 min (195 empty bands) on 16 vCPUs (Intel Xeon), summing to 67 min.", "r²SCAN+rVV10 single point with independent-particle optics, 2 runs (22 atoms, 54 k-points, spin-polarised): 28 min (1 k-point for the optics, 101 empty bands) and 99 min (195 empty bands, k·p interpolation between the k-points) on 32 vCPUs (Intel Xeon).", "Together these used 218 vCPU-hours."]}}